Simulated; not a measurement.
{"formula": "ZnGaAsS", "space_group": "R3m", "property": "relaxed structure and formation energy", "method": {"name": "r²SCAN", "program": "dft", "known_error": "On compounds other than oxides and halides in our tests, it missed measured formation enthalpies by 0.06 eV per atom and volumes by 1.6% on average. Its competing phases and elements may have used any of our builds. Put on one zero, their energies agreed within 0.13 meV per atom in nine of ten, but about one magnetic run in fifty ended in another state."}, "notes": ["A learned potential took the relaxation's first steps, and DFT finished it. No distortion of lower symmetry was looked for, except any that an order of spins or orbitals brings, so the crystal may be unstable against one.", "The hull is built from a list of measured and predicted phases of these elements, in the same method. Most of those were relaxed by a learned potential and then loosely by DFT, which in a few left the potential's cell as it was.", "Our list of phases has no other structure of this formula, so none was compared.", "The gap in r²SCAN is typically 20 to 30% too narrow, by our tests."], "structure": {"cell": {"a": 3.922, "c": 19.163}, "sites": [["Zn", "3a", 0, 0, 0], ["Ga", "3a", 0, 0, 0.4974], ["As", "3a", 0, 0, 0.8732], ["S", "3a", 0, 0, 0.3748]], "relaxed_in": "r²SCAN", "before_relaxation": {"source": "a calculated one, made by putting other elements into a structure from the Materials Project or the Crystallography Open Database and relaxing it with the learned potential PET-OMat", "space_group": "R3m", "cell": {"a": 3.971, "c": 19.418}, "sites": [["Zn", "3a", 0, 0, 0], ["Ga", "3a", 0, 0, 0.497], ["As", "3a", 0, 0, 0.8732], ["S", "3a", 0, 0, 0.3746]]}}, "values": {"formation_energy_eV_per_atom": -0.678, "energy_above_hull_meV_per_atom": 40, "cohesive_energy_eV_per_atom": 3.21, "band_gap_eV": 1.49, "gap_is_direct": true, "least_direct_gap_eV": 1.49, "density_g_per_cm3": 4.72, "volume_Å3_per_atom": 21.27, "magnetic_order": "none", "dimensions_of_bonding": 3, "is_polar": true, "nearest_neighbours_Å": {"Ga–S": 2.35, "Zn–S": 2.4, "Ga–As": 2.41}, "neighbours": {"Zn": "3 S at 2.40 Å and 1 As at 2.43 Å [ZnS₃As tetrahedron]", "Ga": "1 S at 2.35 Å and 3 As at 2.41 Å [GaSAs₃ tetrahedron]", "As": "3 Ga at 2.41 Å and 1 Zn at 2.43 Å", "S": "1 Ga at 2.35 Å and 3 Zn at 2.40 Å"}, "shortest_distances_of_other_pairs_Å": {"Zn–Ga": 3.87, "Zn–Zn": 3.92, "Ga–Ga": 3.92}, "lowest_mixture_of_other_formulas": [{"formula": "GaAs", "space_group": "F-43m", "share_of_atoms": 0.5, "formation_energy_eV_per_atom": -0.454, "structure_is_from": "the Materials Project"}, {"formula": "ZnS", "space_group": "F-43m", "share_of_atoms": 0.5, "formation_energy_eV_per_atom": -0.982, "structure_is_from": "the Materials Project"}], "energy_above_that_mixture_meV_per_atom": 40}, "notes_on_the_results": {"notes": ["Through its 1 As and 3 S, Zn shares corners with 6 Zn (Zn–S–Zn 110°) and 6 Ga. Through its 3 As and 1 S, Ga shares corners with 6 Zn and 6 Ga (Ga–As–Ga 109°).", "The formation energy is relative to hcp Zn, α-Ga, black As (not its usual form) and orthorhombic S₈.", "No moments survive from a start with parallel spins.", "The band gap is direct, at Γ."]}, "run_times": {"relaxation_and_ground_state": ["The learned potential PET-MAD, first guess at the structure, which DFT may not use (4 atoms): 9 s on 4 vCPUs (AMD EPYC).", "r²SCAN single point, 2 runs (4 atoms): 8 s (108 k-points, spin-polarised) and 8 s (500 k-points) on 4 vCPUs (AMD EPYC).", "r²SCAN relaxation (4 atoms, 108 k-points, 5 steps): 9 s on 4 vCPUs (AMD EPYC).", "r²SCAN single point with band energies, 2 runs (4 atoms, 108 k-points): 5 s (bands at 3 k-points) and 9 s (bands at 88 k-points) on 4 vCPUs (AMD EPYC).", "Together these used 3.2 vCPU-minutes."]}}